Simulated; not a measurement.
{"material": "amorphous SiO₂/largely crystalline HfO₂ with an oxide layer of 75% Mo and 25% Gd", "family": "dipole layers between amorphous silica and largely crystalline hafnia", "design": {"dopant": "Mo", "codopant": "Gd", "share": 25}, "added_cations_1e14_per_cm2": {"Gd": 1.81, "Mo": 5.44}, "method": "Learned potentials made this structure. NEP89 quenched the two films, and PET-MAD relaxed them, and then, with every mass set to 25 u, melted the middle of the stack at 5000 K, held it at 3200 K for 4.5 ps, cooled it to 1400 K in 9 ps and then to 100 K, and relaxed it. r²SCAN in VASP at 420 eV (PAW, Γ point, dipole correction) then relaxed it for up to 12 steps, towards 0.12 eV/Å. Atoms tagged 0 stayed where the potentials put them, and those tagged 2 moved as one body. A threshold shift is the vacuum step of a blank, which is the same stack with a layer of HfO₂, less this stack's. The learned potential is poor for open 4f shells, so it melted Y in place of Gd, and only the DFT relaxation tells the two apart. There Gd is trivalent, with its 4f electrons held in the core, so their levels are left out of the gap. Our DFT code has no PAW file of Eu, Gd or Yb with 4f in the core, so VASP calculated these cells. The undoped ones are our DFT code's.", "check_against_measurements": "This method missed its check: for six elements, differences between mean shifts were 0.32 V off, where 0.25 was allowed and predicting no change gives 0.44. That supports a large change's direction, and not its size. The other quantities are unchecked. Measured with Gd alone, in other stacks: about −0.35 V from a cap of unknown dose, though +0.11 V without the gate's silicon overlayer (Caraveo-Frescas et al., Applied Physics Letters, 2012). No measured shift was compared for Mo.", "limits": "There is no silicon channel, gate metal or fixed charge, and the layer was put at the interface by hand. The potentials have no explicit long-range electrostatics. PET-MAD's energies favour large dipoles more than r²SCAN's do, so it probably exaggerates differences between layers. The slab's free faces can set its gap. The melt's height is fixed by an assumed volume for each oxide, which the added thickness mostly repeats.", "note": "This is one small glass. Its step scatters from glass to glass by 0.6 to 1.2 V, depending on the layer, so only the mean of many is a prediction. A state's shares are of its weight inside VASP's PAW spheres, and another division would give other shares.", "zero_of_the_shifts": "The blank only adds HfO₂ to HfO₂, which should shift nothing, yet its vacuum step lies 0.26 ± 0.05 V from that of the stack with no layer, for an unknown cause. So the zero of these shifts is unsure by about that much, and those from the blank were mostly more negative than the measured ones.", "threshold_shift_of_all_cells_V": {"mean": -0.372, "standard_error": 0.076, "cells": 127, "mean_from_the_stack_with_no_layer": -0.111}, "r2SCAN": {"vacuum_step_hafnia_less_silica_eV": -1.004, "slab_gap_eV": 2.543, "highest_filled_state_shares": {"O": 0.92, "Si": 0.0, "Hf": 0.06, "Mo": 0.0, "Gd": 0.02}, "lowest_empty_state_shares": {"O": 0.22, "Si": 0.0, "Hf": 0.04, "Mo": 0.74, "Gd": 0.01}, "threshold_shift_V": -0.287, "largest_force_left_eV_per_angstrom": 0.213, "dopants": {"Gd": {"effective_coordination_number": 6.02, "oxygen_bond_angstrom": 2.329, "share_of_its_oxygens_on_Si": 0.08, "share_of_its_oxygens_on_Hf": 0.58}, "Mo": {"effective_coordination_number": 3.86, "oxygen_bond_angstrom": 1.774, "share_of_its_oxygens_on_Si": 0.13, "share_of_its_oxygens_on_Hf": 0.35}}, "Si_O_Si_bridges": 46, "oxygens_on_one_Si": 4, "O_O_bonds": 0}, "structure_from_the_learned_potentials": {"cell_angstrom": [10.5, 10.5, 31.0], "elements": "O Si O Si O O O Si Si Si Si O O O O O O O Si O O O O O O O O Si Si O O O Si Si Si Si O O O O O Si O Si Si O O Si O O O Si Si Si O O Si O O O O O O O O O O Si Si O O Si O O O Hf Hf O O O O Hf Hf O O Hf O O O Hf Hf O Hf O O O O O O Hf Hf Hf O Hf Hf O O O O O O O O O Hf Hf Hf O O O O Hf Hf O O O Hf O O Hf O Hf Hf O Hf O O O O Hf O O O O Mo O O O Gd O O O O O O Mo O O O Gd O O O O O Mo Mo O O O O Mo Mo", "tags": "00011100100010000111001100100010110000110000111000011111110011111011111012211122112222122111112111222211121111111112222122222211112121212212222211111111111111111111111111111", "positions_angstrom": [[5.39, 8.342, 6.034], [2.246, 3.444, 6.118], [2.34, 6.485, 8.102], [3.562, 8.956, 11.139], [9.049, 5.212, 10.88], [6.737, 8.998, 12.958], [1.194, 2.421, 5.401], [0.856, 8.887, 6.617], [7.751, 4.437, 10.294], [4.861, 2.137, 6.733], [2.404, 6.354, 6.473], [0.125, 1.775, 7.726], [8.649, 9.897, 11.144], [1.341, 10.381, 6.179], [5.27, 7.155, 8.35], [6.27, 3.005, 6.745], [5.158, 4.375, 8.593], [3.128, 3.81, 9.999], [1.912, 1.185, 11.328], [5.756, 6.522, 12.96], [3.773, 2.955, 5.826], [7.704, 4.504, 8.629], [8.948, 10.472, 13.631], [3.849, 4.882, 12.206], [3.962, 6.274, 6.105], [1.108, 8.76, 8.214], [2.487, 8.028, 10.345], [6.443, 4.4, 7.598], [5.823, 9.786, 6.648], [7.312, 9.922, 6.059], [6.924, 0.638, 9.784], [1.628, 7.661, 5.878], [5.461, 5.04, 12.418], [6.718, 1.777, 10.885], [0.986, 2.712, 8.706], [5.941, 8.342, 9.206], [6.418, 5.698, 6.606], [5.719, 9.681, 8.277], [3.006, 10.483, 11.176], [0.714, 1.003, 14.728], [4.353, 1.982, 8.284], [0.433, 1.247, 6.222], [5.031, 0.62, 6.175], [8.786, 10.09, 6.612], [10.277, 0.975, 13.453], [5.028, 8.689, 10.477], [3.974, 8.517, 12.651], [1.553, 7.498, 9.116], [9.752, 8.802, 6.349], [9.444, 0.815, 5.76], [1.853, 4.984, 5.783], [2.651, 4.027, 11.533], [0.095, 5.154, 10.387], [5.413, 8.064, 13.272], [0.594, 0.642, 12.094], [2.455, 2.522, 12.13], [7.791, 10.17, 12.524], [5.28, 2.499, 10.652], [0.121, 3.906, 9.353], [8.699, 10.322, 8.227], [7.503, 8.372, 9.533], [6.415, 4.973, 11.087], [3.771, 2.635, 15.74], [0.355, 6.621, 9.746], [1.512, 1.68, 9.841], [2.088, 3.343, 7.717], [1.245, 4.852, 11.513], [8.02, 9.949, 9.635], [4.463, 3.154, 9.388], [7.88, 2.879, 10.702], [6.907, 1.039, 12.318], [5.295, 6.881, 6.748], [5.004, 3.462, 17.87], [7.81, 0.667, 25.595], [7.482, 9.417, 23.782], [4.629, 5.928, 21.434], [7.369, 0.868, 20.312], [0.931, 7.685, 21.97], [10.251, 0.672, 25.544], [4.954, 9.424, 23.586], [7.826, 4.562, 18.039], [2.049, 4.259, 20.189], [1.12, 4.167, 24.071], [2.56, 4.166, 25.597], [5.001, 7.672, 25.544], [8.956, 5.918, 25.171], [4.332, 7.728, 17.745], [7.81, 4.167, 25.599], [2.233, 2.417, 23.783], [10.168, 2.272, 21.463], [7.301, 7.498, 20.243], [3.616, 0.747, 21.599], [7.098, 4.189, 19.973], [6.107, 0.723, 21.976], [2.56, 0.666, 25.597], [9.131, 2.109, 16.299], [9.051, 0.436, 21.314], [1.011, 0.683, 21.932], [7.482, 2.419, 23.784], [3.705, 5.917, 25.172], [3.706, 9.416, 25.17], [6.37, 4.169, 24.072], [9.082, 7.984, 21.012], [10.169, 6.124, 21.417], [10.424, 9.421, 21.447], [2.232, 9.417, 23.782], [3.421, 4.137, 21.758], [6.51, 9.417, 20.107], [6.684, 6.409, 16.151], [0.601, 4.204, 21.852], [9.766, 6.513, 16.258], [6.051, 4.192, 21.869], [2.271, 4.122, 17.936], [3.383, 5.731, 19.836], [4.682, 2.493, 21.497], [1.119, 0.668, 24.071], [8.956, 2.418, 25.172], [10.251, 4.173, 25.541], [10.205, 2.424, 23.587], [8.374, 5.586, 20.754], [7.811, 7.667, 25.596], [1.12, 7.668, 24.069], [8.956, 9.417, 25.171], [2.56, 7.666, 25.595], [10.204, 9.427, 23.585], [10.204, 5.926, 23.585], [4.81, 9.474, 21.369], [6.033, 2.401, 19.985], [8.466, 2.814, 20.619], [8.054, 0.396, 16.649], [2.232, 5.916, 23.782], [2.319, 0.7, 20.007], [6.37, 7.668, 24.071], [3.716, 7.758, 21.421], [6.369, 0.667, 24.07], [5.989, 5.955, 19.878], [7.483, 5.917, 23.785], [10.251, 7.672, 25.541], [6.181, 7.589, 21.951], [3.705, 2.416, 25.173], [4.955, 2.423, 23.588], [5.0, 4.172, 25.543], [5.001, 0.669, 25.543], [4.954, 5.926, 23.587], [0.956, 7.25, 15.942], [9.595, 2.5, 13.37], [1.516, 8.112, 17.42], [8.043, 7.256, 18.292], [2.526, 7.723, 19.463], [4.523, 1.18, 13.573], [7.925, 0.872, 18.465], [5.762, 3.838, 13.523], [6.518, 1.634, 15.395], [0.967, 8.582, 14.822], [3.521, 9.924, 16.196], [4.819, 8.822, 16.493], [3.431, 2.578, 19.71], [2.149, 6.161, 15.444], [9.606, 9.83, 16.68], [1.172, 10.352, 16.436], [3.673, 9.692, 19.659], [1.024, 9.604, 19.796], [0.919, 2.404, 19.954], [0.578, 3.965, 15.455], [6.347, 9.67, 16.833], [8.081, 6.016, 16.998], [3.423, 2.851, 17.666], [0.811, 5.898, 19.841], [2.455, 1.187, 17.882], [8.38, 4.587, 15.262], [5.108, 8.066, 14.862], [9.573, 3.317, 15.067], [5.165, 2.363, 14.56]]}, "structure_after_r2SCAN": {"cell_angstrom": [10.5, 10.5, 31.0], "elements": "O Si O Si O O O Si Si Si Si O O O O O O O Si O O O O O O O O Si Si O O O Si Si Si Si O O O O O Si O Si Si O O Si O O O Si Si Si O O Si O O O O O O O O O O Si Si O O Si O O O Hf Hf O O O O Hf Hf O O Hf O O O Hf Hf O Hf O O O O O O Hf Hf Hf O Hf Hf O O O O O O O O O Hf Hf Hf O O O O Hf Hf O O O Hf O O Hf O Hf Hf O Hf O O O O Hf O O O O Mo O O O Gd O O O O O O Mo O O O Gd O O O O O Mo Mo O O O O Mo Mo", "tags": "00011100100010000111001100100010110000110000111000011111110011111011111012211122112222122111112111222211121111111112222122222211112121212212222211111111111111111111111111111", "positions_angstrom": [[5.39, 8.342, 6.034], [2.246, 3.444, 6.118], [2.34, 6.485, 8.102], [3.568, 8.966, 11.156], [9.066, 5.226, 10.882], [6.806, 9.079, 12.958], [1.194, 2.421, 5.401], [0.856, 8.887, 6.617], [7.76, 4.472, 10.294], [4.861, 2.137, 6.733], [2.404, 6.354, 6.473], [0.125, 1.775, 7.726], [8.689, 9.943, 11.147], [1.341, 10.381, 6.179], [5.27, 7.155, 8.35], [6.27, 3.005, 6.745], [5.158, 4.375, 8.593], [3.143, 3.838, 9.998], [1.948, 1.221, 11.327], [5.771, 6.633, 12.958], [3.773, 2.955, 5.826], [7.704, 4.504, 8.629], [9.026, 10.616, 13.641], [3.893, 4.926, 12.201], [3.962, 6.274, 6.105], [1.108, 8.76, 8.214], [2.486, 8.039, 10.353], [6.443, 4.4, 7.598], [5.823, 9.786, 6.648], [7.312, 9.922, 6.059], [6.933, 0.655, 9.793], [1.628, 7.661, 5.878], [5.499, 5.153, 12.406], [6.732, 1.804, 10.889], [0.986, 2.712, 8.706], [5.941, 8.342, 9.206], [6.418, 5.698, 6.606], [5.719, 9.681, 8.277], [3.013, 10.496, 11.19], [0.85, 1.201, 14.685], [4.353, 1.982, 8.284], [0.433, 1.247, 6.222], [5.031, 0.62, 6.175], [8.786, 10.09, 6.612], [10.344, 1.138, 13.46], [5.018, 8.678, 10.471], [4.016, 8.593, 12.68], [1.553, 7.498, 9.116], [9.752, 8.802, 6.349], [9.444, 0.815, 5.76], [1.853, 4.984, 5.783], [2.694, 4.059, 11.541], [0.11, 5.151, 10.395], [5.47, 8.177, 13.306], [0.598, 0.747, 12.076], [2.522, 2.545, 12.124], [7.867, 10.249, 12.546], [5.289, 2.515, 10.653], [0.121, 3.906, 9.353], [8.699, 10.322, 8.227], [7.501, 8.394, 9.549], [6.43, 5.052, 11.061], [4.067, 3.012, 15.814], [0.365, 6.613, 9.744], [1.56, 1.7, 9.83], [2.088, 3.343, 7.717], [1.266, 4.855, 11.521], [8.03, 9.968, 9.649], [4.464, 3.157, 9.391], [7.88, 2.916, 10.702], [6.963, 1.101, 12.328], [5.295, 6.881, 6.748], [5.478, 3.934, 17.782], [8.397, 1.38, 25.655], [8.069, 10.13, 23.842], [5.217, 6.611, 21.52], [7.917, 1.594, 20.36], [1.51, 8.398, 22.022], [10.838, 1.385, 25.604], [5.54, 10.136, 23.645], [8.259, 5.138, 18.119], [2.614, 4.936, 20.264], [1.706, 4.88, 24.13], [3.146, 4.878, 25.657], [5.587, 8.384, 25.604], [9.542, 6.63, 25.23], [4.817, 8.256, 17.885], [8.397, 4.88, 25.659], [2.819, 3.13, 23.842], [10.733, 2.965, 21.538], [7.872, 8.194, 20.315], [4.197, 1.445, 21.69], [7.685, 4.891, 20.106], [6.699, 1.436, 22.03], [3.147, 1.379, 25.656], [9.573, 2.506, 16.384], [9.625, 1.136, 21.312], [1.571, 1.379, 22.005], [8.069, 3.131, 23.843], [4.291, 6.629, 25.231], [4.292, 10.128, 25.23], [6.956, 4.881, 24.132], [9.685, 8.673, 20.994], [10.749, 6.83, 21.492], [10.966, 10.124, 21.516], [2.819, 10.13, 23.842], [4.003, 4.797, 21.826], [7.07, 10.09, 20.22], [7.265, 7.007, 16.118], [1.18, 4.902, 21.928], [10.328, 6.85, 16.424], [6.638, 4.892, 21.963], [2.763, 4.758, 18.042], [3.954, 6.399, 19.95], [5.25, 3.176, 21.576], [1.706, 1.38, 24.131], [9.543, 3.13, 25.232], [10.838, 4.885, 25.601], [10.792, 3.137, 23.646], [8.958, 6.285, 20.847], [8.397, 8.38, 25.656], [1.707, 8.38, 24.128], [9.542, 10.13, 25.231], [3.146, 8.378, 25.654], [10.791, 10.139, 23.645], [10.79, 6.639, 23.645], [5.391, 10.17, 21.45], [6.587, 3.139, 20.056], [9.047, 3.48, 20.644], [8.44, 0.82, 16.702], [2.819, 6.628, 23.842], [2.869, 1.368, 20.109], [6.956, 8.38, 24.13], [4.334, 8.44, 21.528], [6.956, 1.379, 24.13], [6.566, 6.64, 19.975], [8.069, 6.629, 23.844], [10.838, 8.385, 25.601], [6.794, 8.27, 22.03], [4.292, 3.129, 25.232], [5.541, 3.136, 23.648], [5.587, 4.884, 25.603], [5.588, 1.381, 25.602], [5.54, 6.638, 23.647], [1.482, 7.68, 16.118], [9.686, 2.673, 13.408], [1.98, 8.657, 17.547], [8.534, 7.838, 18.339], [3.035, 8.392, 19.621], [4.734, 1.326, 13.772], [8.216, 1.37, 18.478], [5.905, 3.998, 13.512], [6.847, 1.966, 15.456], [1.425, 8.953, 14.937], [3.978, 10.361, 16.282], [5.241, 9.195, 16.492], [3.983, 3.22, 19.772], [2.719, 6.608, 15.692], [9.99, 10.249, 16.827], [1.546, 10.847, 16.538], [4.221, 10.37, 19.782], [1.55, 10.317, 19.87], [1.489, 3.096, 20.06], [1.032, 4.223, 15.218], [6.824, 9.989, 16.688], [8.584, 6.572, 17.081], [3.856, 3.422, 17.759], [1.377, 6.562, 19.927], [2.903, 1.754, 17.988], [8.865, 4.974, 15.284], [5.231, 8.272, 14.909], [9.95, 3.629, 15.037], [5.412, 2.585, 14.652]]}, "run_times": ["melt and quench of 2 cells with the learned potential PET-MAD, 64 runs (173 atoms): 2,677 to 6,083 s each on 4 vCPUs (AMD EPYC, Intel Xeon).", "r²SCAN relaxation in VASP, 128 runs (173 atoms): 1,698 to 10,120 s each on 16 vCPUs (AMD EPYC, Intel Xeon).", "HSE06 single point in VASP, 4 runs (173 atoms): 1,449 to 2,208 s each on 16 vCPUs (AMD EPYC, Intel Xeon)."]}